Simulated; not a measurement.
{"formula": "Na3NdEr2S6", "space_group": "C2/m", "property": "orbital make-up of the electronic states", "method": {"name": "r²SCAN, with Löwdin's projections of the states", "program": "our DFT code", "known_error": "In our tests on 61 crystals, our DFT code and VASP agreed within 0.05 eV on a centre and 1 point on a share nine times in ten, but another choice of orbitals often changes a share by 10 to 60% of itself, and typically moves a centre by 0.1 eV, or by 0.3 for an early metal's d and 0.7 for a metal's p."}, "notes": ["Our DFT code projects the states on free atoms' orbitals, made orthogonal by Löwdin's method, and our own script averages over energy, so counts and shares are approximate.", "A shell's centre is the mean energy of the middle 80% of its filled states, over all its element's atoms, and its marks are the means around their 10% and 90% points. Its count includes its share of the bonds, so a formally empty shell has one too.", "Energies are from the valence-band top, and states are counted down to −17 eV. A shell may have gaps between its marks, so its centre is a mean and needn't be a level. Weight in a distant band can pull a mark far out, and the centre too.", "The shares of the highest filled and the lowest empty state are means over any states that are degenerate with them. Those within 0.3 eV can differ, since a flatter band nearby can outweigh that state.", "The rest of the states lies in shells that aren't named, such as most elements' outer s, or in no orbital, as between the atoms. Most metals' empty p shells aren't projected on, so their neighbours' counts and shares take in part of that weight.", "The d shells of Nd and Er are wide enough to take in part of the neighbours' states, so their weight in the filled states can be too high.", "The remaining notes are on the crystal's structure and ground state.", "Nd and Er are calculated as trivalent, with their 4f electrons held in the core, so those moments and levels are left out. Their PAW files are pslibrary's, regenerated with an added f projector that was set by agreement with VASP.", "The gap in r²SCAN is usually too narrow, but the 4f levels that are left out, above all Pr's and Tb's, can really lie inside a wide gap, and make the real one narrower still."], "structure": {"cell": {"a": 6.921, "b": 11.991, "c": 7.017, "beta": 109.23}, "sites": [["Na", "2a", 0, 0, 0], ["Na", "4g", 0, 0.334, 0], ["Nd", "2d", 0, 0.5, 0.5], ["Er", "4h", 0, 0.1669, 0.5], ["S", "4i", 0.2321, 0, 0.7298], ["S", "8j", 0.2487, 0.3278, 0.7287]], "relaxed_in": "r²SCAN", "starting_structure": "a calculated one from the Alexandria database"}, "values": {"filled_shells": {"Nd 5d": {"electrons_per_atom": 1.8, "centre_eV": null, "lower_mark_eV": null, "upper_mark_eV": -1.1}, "Er 5d": {"electrons_per_atom": 1.8, "centre_eV": null, "lower_mark_eV": null, "upper_mark_eV": -1.1}, "S 3p": {"electrons_per_atom": 4.9, "centre_eV": -1.5, "lower_mark_eV": -2.7, "upper_mark_eV": -0.5}}, "shares_within_0.3_eV_of_the_valence_band_top_percent": {"S 3p": 96, "Er 5d": 1, "Nd 5d": 1, "the rest": 2}, "shares_within_0.3_eV_of_the_conduction_band_bottom_percent": {"Er 5d": 44, "Nd 5d": 35, "S 3p": 10, "the rest": 12}, "shares_of_the_highest_filled_state_percent": {"S 3p": 99, "the rest": 1}, "shares_of_the_lowest_empty_state_percent": {"Er 5d": 46, "Nd 5d": 34, "S 3p": 8, "the rest": 12}}, "ground_state": {"method": "r²SCAN", "program": "our DFT code", "energy_above_hull_meV_per_atom": 6, "magnetic_order_without_4f_moments": "none"}, "notes_on_the_results": {"notes": ["Part of Nd 5d lies far down, among the s bands, which pull its lower mark down to −10.9 eV, and can pull its centre too, which comes out at −2.82 eV, so neither is given as a value.", "Part of Er 5d lies far down, among the s bands, which pull its lower mark down to −11.2 eV, and can pull its centre too, which comes out at −2.98 eV, so neither is given as a value."]}, "run_times": {"this_property": ["Our DFT code, r²SCAN single point with density of states (12 atoms, 100 k-points, 900-point k-mesh for the density of states): 30 s on 16 vCPUs (Intel Xeon)."]}}